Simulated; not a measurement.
{"formula": "FePd15Bi4", "space_group": "P4/mmm", "property": "electric field gradients and quadrupole couplings", "method": {"name": "r²SCAN", "program": "dft", "known_error": "In our tests on 74 crystals, none a known magnet or with a U, 83 quadrupole couplings lay typically 10% from the measured ones, but small ones can be far off, and in four salts with nearly degenerate d orbitals Fe's Mössbauer splittings were mostly 1.6 to 3 times too large."}, "notes": ["Spin–orbit coupling is left out, which can move the gradients at and beside Bi. In our tests it moved some heavy elements' by next to nothing, and Bi's in Bi₂Se₃ by over half.", "The gradients are those of the magnetic state, whose order, uneven filling of the orbitals or slight distortion can give a site a gradient or an asymmetry that the structure's symmetry forbids. An NQR line leaves out the hyperfine field of that order, which would split it.", "The remaining notes are on the crystal's structure and ground state.", "r²SCAN puts the magnetic metals Cr, Fe and Co too low in energy beside many of their compounds, so one that has been made can seem unstable, most of all where that element is among its competing phases.", "r²SCAN can give a metal moments that are too large, or that the real one lacks, and can choose the wrong order."], "caution": "Some of these results are doubtful; see the notes after them.", "structure": {"cell": {"a": 4.069, "c": 20.146}, "sites": [["Fe", "1a", 0, 0, 0], ["Pd", "1c", 0.5, 0.5, 0], ["Pd", "2e", 0, 0.5, 0.5], ["Pd", "2h", 0.5, 0.5, 0.1957], ["Pd", "2h", 0.5, 0.5, 0.3985], ["Pd", "4i", 0, 0.5, 0.089], ["Pd", "4i", 0, 0.5, 0.2956], ["Bi", "2g", 0, 0, 0.1884], ["Bi", "2g", 0, 0, 0.3963]], "relaxed_in": "r²SCAN", "starting_structure": "a calculated one from the Alexandria database"}, "values": {"sites": null}, "ground_state": {"method": "r²SCAN", "program": "dft", "energy_above_hull_meV_per_atom": 20, "magnetic_order": "ferromagnetic", "kind_of_order_is_decided_in_this_method": false}, "notes_on_the_results": {"notes": ["The gradients are for atoms at rest. Vzz is the tensor's principal value of largest size, in 10²¹ V/m², and η its asymmetry. C_Q is the size of eQVzz/h, for ²⁰⁹Bi, which has spin 9/2 and Q = −422 mb (arXiv:2503.19488). A site's number counts its element's sites in the structure's order. None is given as a value, since a gradient at Bi didn't settle.", "At Bi1, Vzz = +1.90 along c and η = 0, so ²⁰⁹Bi has C_Q = 19.4 MHz and its highest NQR line at 3.23 MHz. A coarser mesh of k-points changes it by 18%.", "The gradient at Bi2 didn't settle, since its Vzz of about +1.66 changes by 1.06 on a coarser mesh of k-points.", "By Löwdin's projections, Bi1's p orbital along the axis of Vzz holds 1.03 electrons, and the two across it 1.02 each on average. These counts move charge from anions to cations, so they compare only between sites with like neighbours, and to about 0.03 electron. In our tests an imbalance of under 0.2 electron followed the gradient poorly.", "Vzz at other sites: Fe −2.29, Pd1 −3.66, Pd2 −7.95, Pd3 −8.76, Pd4 −8.24, Pd5 −6.44, Pd6 −8.18.", "At another element's site that isn't called unsure, a coarser mesh of k-points may change the gradient by up to a quarter, or by 0.04 × 10²¹ V/m² where it is small.", "The remaining notes are on the crystal's structure and ground state.", "The magnetic order is undecided, since the lowest states are too close to rank with confidence."]}, "run_times": {"this_property": ["r²SCAN single point with electric field gradients, 2 runs (20 atoms, spin-polarised, 800 eV cutoff): 3.6 min (288 k-points) and 6.6 min (576 k-points) on 16 vCPUs (Intel Xeon).", "r²SCAN single point (20 atoms, 676 k-points, spin-polarised): 4.5 min on 16 vCPUs (Intel Xeon).", "Together these used 3.9 vCPU-hours."]}}